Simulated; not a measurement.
{"property": "adsorption energy", "adsorbate": "AcOH", "adsorbate_name": "acetic acid", "adsorbate_formula": "C2H4O2", "surface": "bare Nb(110)", "series": ["Adsorption of AcOH on the close-packed faces of bare metals, changing the metal"], "definition": "The energy of the slab with one adsorbate, less those of the relaxed clean slab and the free adsorbate, so that a negative one means binding. It has no zero-point, thermal or spin–orbit term.", "method": "Plane-wave PAW DFT in our DFT code, with a dipole correction and Gaussian smearing of 0.2 eV, extrapolated to none. r²SCAN+rVV10 relaxed the slabs at a cutoff of 570 eV with a Γ-centred 3×3 mesh. rev-vdW-DF2 and vdW-DF2 each relaxed the lowest structure and its references again, with no search of its own (so a looser form may be lower in it) and with the slab scaled to its own lattice, at 510 eV (570 for vdW-DF2). VASP 6.6.1 repeated the main single points at 600 eV, from two starts of the spins and with a free moment. Its slabs had real-space projectors, and each of their starts began with a rough run in RPBE. The free adsorbate is in a box, at Γ with 0.01 eV of smearing. Our DFT code's cutoffs are the middle of a smooth edge, and its single points have its search for lower electronic states. The slab's runs have no spin.", "slab": "The slab was cut from the bulk crystal, with 4 atomic layers. The lowest 2 are held at the bulk's places. Its cell has 64 Nb, and one adsorbate on one side, which is 0.81 per nm².", "search": "The learned potential PET-MAD with D3 and another learned potential proposed poses from 240 starts and 48 further moves. DFT took a few steps in 10 trials, and went on to relax 3. The search was for the whole molecule, and didn't look for its reactions, whose products may lie much lower. Starts were put in contact, so a barrier may lie between the gas and a structure here.", "known_errors": "Against 16 measured energies of NH₃ and small organic molecules on Cu, Ag, Au and Pt, r²SCAN+rVV10 failed our check. It missed them by 0.22 eV on average (31% of their mean), always binding too strongly, and changes between like cases by 0.22 eV (42%). The other methods' errors in the energies were 11% in rev-vdW-DF2, 34% in vdW-DF2 and 55% in RPBE (4 cases). Against the RPA on its own structures, on Cu, Ru, Mo and TiN, r²SCAN+rVV10 bound molecules more strongly by 0.42 eV on average (44%, in 38 cases), and atoms and radicals by 0.45 eV (12%, in 17). rev-vdW-DF2 did so by 21% and 13%. In 70 random cases, two searches that were at least as thorough as this one differed by over 0.05 eV in five (by up to 1.2 eV, or about 50%), and in a sixth only one of them found a minimum with the molecule whole. So a lower structure is missed in a few per cent or more. In 25 cases, 1.3 to 2 times the area moved the energy by 0.02 eV on average (1%), and 0.19 at most. On ten metallic faces two more held layers moved CO's and O's energies by 0.06 eV on average (2%), and by 0.13 at most.", "adsorption_energy_eV": {"r²SCAN+rVV10": -2.54, "rev-vdW-DF2": -2.08, "vdW-DF2": -1.69, "r²SCAN+rVV10 in VASP": -2.55}, "agreement": "The 3 functionals agree on the sign. They span 0.85 eV, or 33% of r²SCAN+rVV10's value.", "lower_product_from_another_start": {"about": "So in r²SCAN+rVV10 the whole adsorbate is at best metastable. The barrier to this wasn't calculated and may be high, and other products may lie lower.", "binding": "It is split into C2H3O (bonded to the surface's Nb) and OH (bonded to the surface's Nb). Within the adsorbate 1 C–O bond opened.", "energy_from_the_same_zero_eV": {"r²SCAN+rVV10": -4.52, "rev-vdW-DF2": -3.93, "vdW-DF2": -3.47}}, "log10_of_the_desorption_rate_per_s": {"about": "Only an estimate, which takes the binding energy for the barrier. Its prefactor of 1e16 per second is assumed, and could be off by two or three powers of ten. Each 0.1 eV of error in the energy is about another, and r²SCAN+rVV10 mostly binds too strongly, so the true rate is probably higher, and may lie outside the range. A reaction may come first.", "150 °C": {"r²SCAN+rVV10": -14, "range_over_the_functionals": [-14, -4]}, "300 °C": {"r²SCAN+rVV10": -6, "range_over_the_functionals": [-6, 1]}}, "in_r²SCAN+rVV10": {"geometry": {"about": "A bond here is a distance within 0.4 Å of the sum of two covalent radii, or 0.3 Å with H.", "binding": "1 of its C is bonded to 1 Nb of the surface; 1 of its O is bonded to 3 Nb of the surface; 1 of its O is bonded to 2 Nb of the surface.", "bonds_to_the_surface": {"adsorbate C (which had bonds to 1 C and 2 O) to surface Nb": {"ang": [2.26], "bond_index_ICOBI": [0.46]}, "adsorbate O (which had bonds to 1 C) to surface Nb": {"ang": [2.19, 2.23, 2.29], "bond_index_ICOBI": [0.31, 0.32, 0.26]}, "adsorbate O (which had bonds to 1 C and 1 H) to surface Nb": {"ang": [2.26, 2.44], "bond_index_ICOBI": [0.23, 0.15]}}, "height_of_its_lowest_O_over_the_outermost_Nb_ang": 1.41, "its_most_changed_bonds_free_and_adsorbed_ang": {"C–O": [[1.203, 1.411], [1.356, 1.48]], "C–H": [[1.091, 1.099], [1.085, 1.09], [1.09, 1.091]], "C–C": [[1.496, 1.497]]}, "largest_move_in_the_slab_but_for_H_ang": {"Nb": 0.16}, "shortest_distance_to_its_periodic_images_ang": 8.36}, "parts_of_the_energy_eV": {"straining_the_slab": 0.23, "straining_the_adsorbate": 3.55, "joining_the_two_in_those_shapes": -6.32}, "rVV10's_term_within_the_whole_eV": -0.39, "bader_charges_e": {"net_on_the_adsorbate's_atoms": -1.21, "at_its_closest_bonds_before_and_after": {"adsorbate C (which had bonds to 1 C and 2 O)": [1.64, 0.54], "adsorbate O (which had bonds to 1 C)": [-1.23, -1.24], "adsorbate O (which had bonds to 1 C and 1 H)": [-1.15, -1.22], "surface Nb": [-0.11, 0.37]}}, "dipole_of_the_free_adsorbate_debye": 1.77, "work_function_clean_and_covered_eV": [4.67, 3.86], "d_band_centre_of_the_clean_site_from_the_fermi_level_eV": {"Nb": 0.98}, "structure": {"about": "In Å, from the slab's nearest atom, with z along the outward normal.", "cell_ang": [[11.411, 0.0, 0.0], [-3.804, 10.758, 0.0], [0.0, 0.0, 28.0]], "adsorbate": ["C -2.92 0.89 3.24", "C -2.65 1.38 1.85", "O -1.37 1.03 1.36", "O -2.64 2.85 1.82", "H -2.18 1.28 3.94", "H -2.87 -0.20 3.26", "H -3.92 1.18 3.55", "H -2.61 3.27 2.69"], "nearest_atoms_of_the_slab": ["Nb 0.00 0.00 0.00", "Nb -0.99 2.78 0.03", "Nb -2.97 0.11 0.00", "Nb -4.04 2.81 0.05", "Nb -2.04 5.56 -0.11", "Nb -2.01 1.45 -2.24", "Nb 1.81 2.78 -0.09", "Nb -5.88 0.13 -0.06", "Nb -2.01 -2.62 -0.09", "Nb -4.95 5.53 -0.06"]}}, "as_the_other_functionals_relaxed_it": {"rev-vdW-DF2": {"lattice_longer_by_percent": 0.0, "bond_from_its_C_to_Nb_ang": 2.26}, "vdW-DF2": {"lattice_longer_by_percent": 2.6, "binding": "1 of its C is bonded to 1 Nb of the surface; 1 of its O is bonded to 3 Nb of the surface; 1 of its O is bonded to 1 Nb of the surface.", "bond_from_its_C_to_Nb_ang": 2.28}}, "orbital_levels_from_the_vacuum_eV": {"about": "An empty level within 1.2 eV of the vacuum is left out.", "r²SCAN+rVV10": {"free_adsorbate": {"highest_filled": -6.82}}}, "runs_below": "They are those on the slab with its adsorbate, and any that ran out of memory. The references' had like inputs, and are left out with their warnings. The first steps were stopped after six on purpose, which our DFT code can call a failure.", "run_times": ["relaxations with a learned potential, and not DFT (72 atoms): 26 s on one shared H100.", "search for poses with the learned potential PET-MAD-S 1.6.0 and D3 (72 atoms): 549 s on 16 vCPUs (AMD EPYC).", "r²SCAN+rVV10 first steps from several poses in our DFT code, 3 runs (72 atoms): 1,675 to 1,728 s each on 8 vCPUs (AMD EPYC, Intel Xeon).", "r²SCAN+rVV10 relaxation in our DFT code, 3 runs (72 atoms): 489 to 997 s each on 8 vCPUs (AMD EPYC).", "r²SCAN+rVV10 single point in our DFT code, 2 runs (72 atoms): 362 to 628 s each on 16 vCPUs (AMD EPYC, Intel Xeon).", "rev-vdW-DF2 relaxation in our DFT code, 2 runs (72 atoms): 396 to 526 s each on 8 vCPUs (AMD EPYC, Intel Xeon).", "rev-vdW-DF2 single point in our DFT code, 2 runs (72 atoms): 76 to 137 s each on 16 vCPUs (Intel Xeon).", "run in our DFT code that needed more memory, 2 runs: 136 to 199 s each on 8 vCPUs (AMD EPYC, Intel Xeon).", "vdW-DF2 relaxation in our DFT code, 2 runs (72 atoms): 265 to 626 s each on 16 vCPUs (AMD EPYC, Intel Xeon).", "vdW-DF2 single point in our DFT code, 2 runs (72 atoms): 72 to 146 s each on 16 vCPUs (AMD EPYC, Intel Xeon)."]}